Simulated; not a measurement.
{"formula": "LaNi", "space_group": "Cmcm", "property": "the formation energy and the cohesive energy", "method": {"name": "the RPA on formation and cohesion, starting from the crystal as relaxed in r²SCAN", "program": "VASP 6.6.1", "as_run": ["VASP calculated the energy by the RPA, with exact exchange, on r²SCAN's orbitals, for the structure that r²SCAN relaxed, and moved no atom."], "by_quantity": ["formation energy: RPA"], "in_general": "Exact exchange plus correlation in the random-phase approximation (RPA), on r²SCAN's orbitals, for the relaxed crystal, its elements and most free atoms, without vibrations. It takes metals and magnets. In our tests it missed 41 measured formation enthalpies by 0.05 eV per atom on average, and r²SCAN by 0.07. Twelve light insulators' cohesive energies were 0.1 to 0.4 eV per atom below the measurements in Goldzak et al. (2022). VASP gives the exchange and correlation energies. In a second check, our DFT code repeats them for the crystal and most elements, but no free atom. Our own scripts combine and extrapolate runs with several cutoffs, k-meshes, boxes and frozen cores.", "caveats": ["The error is judged from the changes with the k-mesh and from tests against a second program. It leaves out the RPA's own error.", "The RPA's orbitals, r²SCAN's and not PBEsol's, were chosen here partly because they matched measured energies and volumes slightly better, in tests that may have included this crystal."]}, "notes": ["VASP calculated the energy by the RPA, with exact exchange, on r²SCAN's orbitals, for the structure that r²SCAN relaxed, and moved no atom.", "The error is judged from the changes with the k-mesh and from tests against a second program. It leaves out the RPA's own error. Between two forms of one formula the elements cancel, which usually leaves an error of 0.01 to 0.025 eV per atom. The calculations went as far as 100 k-points for LaNi, with reduced cutoffs on the finest mesh."], "values": {"formation_energy_by_the_RPA_in_eV_per_atom": -0.22, "cohesive_energy_by_the_RPA_in_eV_per_atom": null}, "structure": {"cell": {"a": 3.82, "b": 11.038, "c": 4.315}, "sites": [["La", "4c", 0, 0.1327, 0.25], ["Ni", "4c", 0, 0.4273, 0.25]], "relaxed_in": "r²SCAN", "starting_structure": "a calculated one from the Materials Project"}, "notes_on_the_results": {"notes": ["Formation energy by the RPA: −0.22 ± 0.04 eV per atom, from double hcp La (space group P6_3/mmc) and ferromagnetic fcc Ni (space group Fm-3m), whose energies were found beforehand. r²SCAN makes the moments of metallic Ni too large, so the magnetic part of its energy is the RPA's on PBEsol's orbitals, which in VASP changes the metal's energy by only 0.001 eV for each Ni atom. Solid La and Ni are as r²SCAN+rVV10 relaxed them.", "r²SCAN itself gives a formation energy of −0.264 eV per atom.", "There is no cohesive energy by the RPA, since this set-up has no energy for a free atom of La. r²SCAN itself gives a cohesive energy of 4.56 eV per atom."], "on_the_method": {"uncertainty_of_the_calculation": {"formation energy": "0.04 eV per atom"}}}, "run_times": {"this_calculation": ["Choice of k-meshes: 1 s on 4 vCPUs (AMD EPYC).", "VASP, r²SCAN ground state (4 atoms, 18×18×18 k-mesh): 17 min on 16 vCPUs (AMD EPYC).", "VASP, RPA@r²SCAN total energy with its ground state (4 atoms, 3×3×3 k-mesh, 460 eV cutoff, all bands, 307 eV response cutoff): 39 min on 32 vCPUs (Intel Xeon).", "VASP, RPA@r²SCAN total energy at reduced cutoffs with its ground state, 2 runs (4 atoms, 380 eV cutoff, bands to 174 eV, 119 eV response cutoff): 4.2 min (3×3×3 k-mesh) and 6.4 min (48 k-points) on 16 vCPUs (AMD EPYC).", "VASP, RPA@r²SCAN total energy at reduced cutoffs with its ground state (4 atoms, 100 k-points, 380 eV cutoff, bands to 174 eV, 119 eV response cutoff): 15 min on 32 vCPUs (AMD EPYC).", "Together these used 36 vCPU-hours."]}}